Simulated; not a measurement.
{"formula": "La2MgZn4Si3", "space_group": "P-4m2", "property": "orbital make-up of the electronic states", "method": {"name": "r²SCAN, with Löwdin's projections of the states", "program": "our DFT code", "known_error": "In our tests on 61 crystals, our DFT code and VASP agreed within 0.05 eV on a centre and 1 point on a share nine times in ten, but another choice of orbitals often changes a share by 10 to 60% of itself, and typically moves a centre by 0.1 eV, or by 0.3 for an early metal's d and 0.7 for a metal's p."}, "notes": ["Our DFT code projects the states on free atoms' orbitals, made orthogonal by Löwdin's method, and our own script averages over energy, so counts and shares are approximate.", "A shell's centre is the mean energy of the middle 80% of its filled states, over all its element's atoms, and its marks are the means around their 10% and 90% points. Its count includes its share of the bonds, so a formally empty shell has one too.", "In our tests against measurement (in arXiv:1505.05245 and arXiv:2007.11150), r²SCAN put the d states of Zn and Cd 1.6 to 3.2 eV too high.", "Energies are from the Fermi level, and states are counted down to −12 eV, or −17 for La 5d, Zn 3d and Si 3p. A shell may have gaps between its marks, so its centre is a mean and needn't be a level. Weight in a distant band can pull a mark far out, and the centre too.", "Densities of states are of both spins, and are converged to about 5%, except beside narrow peaks and in dips. Those at the Fermi level are averaged over about 0.1 eV, so beside a steep edge they take in its tail.", "The rest of the states lies in shells that aren't named, such as most elements' outer s, or in no orbital, as between the atoms. Most metals' empty p shells aren't projected on, so their neighbours' counts and shares take in part of that weight.", "The d shell of La is wide enough to take in part of the neighbours' states, so its weight in the filled states and at the Fermi level can be too high.", "The f shell of La is empty in the free atom, so its count is mixed in from other states, and its weight in the filled states and at the Fermi level depends much on the projection."], "values": {"filled_shells": {"La 5d": {"electrons_per_atom": 2.6, "centre_eV": -2.8, "lower_mark_eV": -7.8, "upper_mark_eV": -0.5}, "La 4f": {"electrons_per_atom": 0.2, "centre_eV": -1.98, "lower_mark_eV": -5.8, "upper_mark_eV": -0.2}, "Zn 3d": {"electrons_per_atom": 9.9, "centre_eV": -8.14, "lower_mark_eV": -8.5, "upper_mark_eV": -7.8}, "Si 3p": {"electrons_per_atom": 3.6, "centre_eV": -3.39, "lower_mark_eV": -6.7, "upper_mark_eV": -1.4}}, "states_at_the_fermi_level_per_eV_per_atom": 0.21, "mean_states_per_eV_per_atom_in_ranges_from_the_fermi_level": {"−1.5 to 0 eV": 0.29, "−0.3 to 0 eV": 0.24, "0 to 0.3 eV": 0.31, "0 to 1.5 eV": 0.55}, "shares_at_the_fermi_level_percent": {"La 5d": 43, "Si 3p": 17, "La 4f": 8, "Zn 3d": 1, "the rest": 30}, "states_at_the_fermi_level_per_eV_per_atom_of_its_element": {"La 5d": 0.46, "La 4f": 0.089, "Zn 3d": 0.007, "Si 3p": 0.12}}, "structure": {"cell": {"a": 4.247, "c": 10.648}, "sites": [["La", "2g", 0, 0.5, 0.2601], ["Mg", "1a", 0, 0, 0], ["Zn", "1c", 0.5, 0.5, 0.5], ["Zn", "1d", 0, 0, 0.5], ["Zn", "2g", 0, 0.5, 0.8589], ["Si", "1b", 0.5, 0.5, 0], ["Si", "2g", 0, 0.5, 0.6308]], "relaxed_in": "r²SCAN", "starting_structure": "a calculated one from the Alexandria database"}, "ground_state": {"method": "r²SCAN", "program": "our DFT code", "energy_above_hull_meV_per_atom": 66, "magnetic_order": "none"}, "notes_on_the_results": {"notes": ["Within 1.5 eV of the Fermi level the density of states, per eV and atom and averaged over about 0.1 eV, is highest (1.05) at the upper end of that range. Within 1.5 eV of the Fermi level it is lowest (0.15) at −0.50 eV."]}, "run_times": {"this_property": ["Our DFT code, r²SCAN single point with density of states (10 atoms, 324 k-points, 1,792-point k-mesh for the density of states): 26 s on 16 vCPUs (AMD EPYC)."]}}